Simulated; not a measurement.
{"material": "amorphous SiO₂/largely crystalline HfO₂ with an oxide layer of 50% Be and 50% C, at 3.6×10¹⁴ cations/cm²", "family": "thinner and thicker dipole layers between amorphous silica and largely crystalline hafnia", "design": {"dopant": "Be", "codopant": "C", "share": 50, "cations": 4}, "added_cations_1e14_per_cm2": {"Be": 1.81, "C": 1.81}, "method": "Learned potentials made this structure. NEP89 quenched the two films, and PET-MAD relaxed them, and then, with every mass set to 25 u, melted the middle of the stack at 5000 K, held it at 3200 K for 4.5 ps, cooled it to 1400 K in 9 ps and then to 100 K, and relaxed it. r²SCAN at 500 eV (PAW, Γ point, dipole correction) then relaxed it for up to 12 steps, towards 0.12 eV/Å. Atoms tagged 0 stayed where the potentials put them, and those tagged 2 moved as one body. The undoped stacks' and crystalline oxides' values were calculated beforehand in the DFT code, with the same PAW files. A threshold shift is the vacuum step of a blank, which is the same stack with a layer of HfO₂, less this stack's. In trials with C alone, at eight cations a cell, no chain of bonds joined the silica to the hafnia in 12 of 16 cells. The shift of such a cell is that of two separate faces with the oxide between them, and not of a bonded gate stack. About half of the carbon was free CO₂. The blank's layer has as many cations as this one. What HSE06 adds to the blank is taken from a blank with eight. No cell was tested for whether bonds still join the silica to the hafnia.", "check_against_measurements": "At this dose the method failed its check. With La, Al and Y, mean shifts from the blank were 0.165 V off, where predicting no shift gives 0.166, though the three came out in the measured order. From the stack with no layer, which wasn't the check's zero, they were 0.05 V off. The measured values were interpolated or scaled from other doses, and the other elements and quantities are unchecked at this one. No measured shift was compared for Be. No measured shift was compared for C.", "limits": "There is no silicon channel, gate metal or fixed charge, and the layer was put at the interface by hand. The potentials have no explicit long-range electrostatics. PET-MAD's energies favour large dipoles more than r²SCAN's do, so it probably exaggerates differences between layers. The slab's free faces can set its gap. The melt's height is fixed by an assumed volume for each oxide, which the added thickness mostly repeats.", "note": "This is one small glass. Its step scatters from glass to glass by 0.6 to 1.2 V, depending on the layer, so only the mean of many is a prediction. A state's shares are as the DFT code divides it among the atoms, and another division would give other shares.", "zero_of_the_shifts": "The blank only adds HfO₂ to HfO₂, which should shift nothing, yet its vacuum step lies 0.21 ± 0.05 V from that of the stack with no layer, for an unknown cause. So the zero of these shifts is unsure by about that much, and those from the blank were mostly more negative than the measured ones. This layer's mean shift is negative from the blank and positive from the stack with no layer, so the calculation doesn't show which way it moves a threshold.", "threshold_shift_of_all_cells_V": {"mean": -0.078, "standard_error": 0.097, "cells": 120, "mean_from_the_stack_with_no_layer": 0.145}, "r2SCAN": {"vacuum_step_hafnia_less_silica_eV": -0.219, "slab_gap_eV": 4.157, "highest_filled_state_shares": {"Si": 0.0, "O": 0.96, "Hf": 0.03, "C": 0.01, "Be": 0.0}, "lowest_empty_state_shares": {"Si": 0.16, "O": 0.57, "Hf": 0.27, "C": 0.0, "Be": 0.0}, "threshold_shift_V": -1.525, "largest_force_left_eV_per_angstrom": 0.088, "dopants": {"Be": {"effective_coordination_number": 3.51, "oxygen_bond_angstrom": 1.647, "share_of_its_oxygens_on_Si": 0.0, "share_of_its_oxygens_on_Hf": 1.0}, "C": {"effective_coordination_number": 2.94, "oxygen_bond_angstrom": 1.281, "share_of_its_oxygens_on_Si": 0.17, "share_of_its_oxygens_on_Hf": 0.83}}, "Si_O_Si_bridges": 46, "oxygens_on_one_Si": 4, "O_O_bonds": 0}, "structure_from_the_learned_potentials": {"cell_angstrom": [10.5, 10.5, 28.0], "elements": "Si O O O O O O Si O Si O O Si O Si Si O O O O O O O Si O Si Si Si O Si O O Si O Si O O O Si Si O O O O O O Si Si O O O O O O Si Si O O O O O Si Si O O O O Si O Si O Si O Hf Hf O Hf Hf Hf O O Hf Hf O O Hf Hf O Hf O O O O O O O Hf O Hf Hf O O O Hf O O O O O O Hf O O Hf O O O Hf O O O Hf O O O Hf O Hf O O O O O O O Hf Hf O Hf Hf O O O O C O O Be C Be O O O O", "tags": "0001010101010001011001101010100111000001011010011110001100101100101111101222212122212212112121222111122122112211111112222221122111212121122121111111111111", "positions_angstrom": [[4.192, 7.309, 6.426], [10.113, 2.678, 7.102], [5.676, 0.878, 5.304], [4.385, 4.592, 12.444], [7.445, 2.252, 6.809], [4.258, 7.35, 12.39], [2.158, 2.069, 6.58], [3.959, 8.568, 11.326], [2.629, 6.923, 6.198], [1.272, 2.187, 12.576], [1.363, 6.406, 8.526], [2.613, 8.035, 10.524], [7.486, 5.762, 8.76], [6.693, 7.176, 8.647], [5.198, 10.013, 6.123], [8.13, 0.325, 9.941], [8.448, 8.192, 6.559], [7.789, 5.378, 10.284], [8.371, 7.784, 11.538], [10.499, 6.681, 6.159], [5.989, 3.708, 5.436], [3.489, 3.013, 10.598], [0.089, 8.142, 10.265], [3.377, 1.341, 7.376], [10.388, 9.027, 12.83], [1.363, 6.176, 6.899], [10.324, 10.096, 14.064], [5.959, 2.256, 6.186], [6.403, 10.454, 13.355], [1.162, 3.162, 7.262], [6.44, 9.789, 7.144], [9.219, 5.467, 12.431], [1.319, 7.095, 10.059], [9.191, 10.359, 11.083], [8.837, 1.728, 7.406], [5.156, 6.067, 6.066], [8.263, 9.516, 8.962], [6.666, 4.734, 7.806], [5.213, 7.354, 9.264], [0.319, 5.232, 12.46], [4.788, 8.552, 5.52], [5.262, 2.027, 12.267], [4.913, 6.044, 10.232], [4.737, 2.256, 7.286], [6.679, 0.499, 10.7], [1.644, 3.34, 8.818], [6.424, 5.077, 6.212], [5.679, 0.46, 12.029], [8.862, 10.342, 14.642], [2.833, 4.067, 17.396], [0.534, 3.625, 12.593], [8.926, 6.031, 8.077], [8.643, 1.626, 9.014], [3.774, 10.405, 6.792], [4.03, 3.04, 12.12], [7.998, 6.206, 11.678], [4.245, 7.67, 8.023], [7.83, 5.786, 5.711], [5.166, 8.616, 10.238], [1.404, 4.589, 6.575], [0.856, 6.021, 13.801], [9.633, 8.818, 11.404], [8.938, 6.659, 6.566], [8.978, 0.225, 6.794], [0.729, 1.01, 13.594], [2.813, 1.052, 8.873], [1.082, 5.878, 11.165], [2.284, 2.254, 9.838], [1.308, 1.688, 11.022], [5.019, 5.986, 11.888], [6.559, 6.06, 12.407], [8.029, 9.513, 7.352], [2.163, 1.717, 16.487], [9.622, 1.606, 22.27], [4.374, 9.44, 21.168], [0.875, 8.001, 22.693], [6.123, 1.604, 22.27], [0.832, 3.226, 17.313], [9.622, 6.856, 22.268], [5.035, 7.422, 15.577], [2.624, 8.323, 20.876], [7.872, 9.442, 21.172], [2.623, 6.852, 22.266], [4.396, 1.782, 18.36], [0.869, 5.56, 22.635], [0.873, 4.189, 21.167], [9.532, 5.741, 18.607], [7.868, 5.562, 22.642], [2.647, 0.716, 18.579], [0.88, 9.716, 18.941], [7.874, 2.754, 22.696], [0.22, 6.73, 15.813], [6.123, 3.075, 20.88], [0.971, 1.787, 18.818], [7.874, 8.004, 22.696], [4.372, 8.001, 22.694], [7.871, 4.192, 21.17], [2.828, 2.42, 13.101], [6.907, 10.09, 15.242], [6.158, 0.427, 18.471], [7.853, 9.707, 19.11], [2.623, 3.072, 20.875], [4.371, 2.751, 22.694], [4.283, 8.494, 17.165], [7.868, 0.313, 22.644], [9.611, 0.353, 20.685], [2.535, 9.757, 17.063], [7.85, 4.423, 19.06], [0.875, 2.751, 22.694], [2.618, 0.348, 20.684], [2.719, 5.726, 18.498], [7.816, 1.688, 18.931], [4.428, 4.504, 19.121], [6.19, 5.596, 18.416], [4.21, 10.088, 11.918], [4.474, 10.17, 15.502], [0.947, 9.582, 15.161], [0.873, 9.439, 21.168], [9.621, 8.327, 20.88], [6.118, 0.352, 20.684], [0.869, 0.31, 22.637], [4.373, 4.19, 21.167], [2.619, 5.598, 20.683], [5.988, 3.804, 17.36], [0.942, 4.615, 15.522], [6.123, 6.853, 22.269], [6.117, 5.601, 20.682], [0.827, 8.396, 17.197], [2.605, 7.253, 17.082], [4.646, 6.918, 18.427], [4.373, 0.31, 22.64], [7.124, 7.972, 15.047], [6.124, 8.326, 20.881], [4.366, 9.744, 18.932], [9.61, 5.602, 20.683], [7.88, 2.938, 17.429], [9.625, 0.415, 18.547], [9.622, 3.077, 20.88], [2.623, 1.603, 22.267], [2.634, 0.316, 15.285], [4.372, 5.559, 22.639], [6.373, 9.212, 17.217], [0.607, 6.984, 18.58], [9.467, 4.302, 17.172], [0.655, 5.764, 15.123], [0.863, 4.489, 18.985], [6.872, 1.182, 16.576], [4.426, 3.374, 17.94], [6.306, 7.174, 15.648], [7.975, 8.56, 17.998], [7.946, 7.009, 18.441], [9.401, 9.173, 17.324], [6.691, 6.183, 16.337], [9.669, 1.804, 17.051]]}, "structure_after_r2SCAN": {"cell_angstrom": [10.5, 10.5, 28.0], "elements": "Si O O O O O O Si O Si O O Si O Si Si O O O O O O O Si O Si Si Si O Si O O Si O Si O O O Si Si O O O O O O Si Si O O O O O O Si Si O O O O O Si Si O O O O Si O Si O Si O Hf Hf O Hf Hf Hf O O Hf Hf O O Hf Hf O Hf O O O O O O O Hf O Hf Hf O O O Hf O O O O O O Hf O O Hf O O O Hf O O O Hf O O O Hf O Hf O O O O O O O Hf Hf O Hf Hf O O O O C O O Be C Be O O O O", "tags": "0001010101010001011001101010100111000001011010011110001100101100101111101222212122212212112121222111122122112211111112222221122111212121122121111111111111", "positions_angstrom": [[4.192, 7.309, 6.426], [10.113, 2.678, 7.102], [5.676, 0.878, 5.304], [4.468, 4.607, 12.416], [7.445, 2.252, 6.809], [4.232, 7.372, 12.367], [2.158, 2.069, 6.58], [3.944, 8.593, 11.308], [2.629, 6.923, 6.198], [1.36, 2.287, 12.514], [1.363, 6.406, 8.526], [2.604, 8.085, 10.494], [7.486, 5.762, 8.76], [6.693, 7.176, 8.647], [5.198, 10.013, 6.123], [8.096, 0.339, 9.905], [8.448, 8.192, 6.559], [7.786, 5.384, 10.282], [8.483, 7.78, 11.486], [10.499, 6.681, 6.159], [5.989, 3.708, 5.436], [3.576, 3.027, 10.543], [0.092, 8.246, 10.082], [3.377, 1.341, 7.376], [10.632, 9.074, 12.594], [1.363, 6.176, 6.899], [10.616, 10.116, 13.856], [5.959, 2.256, 6.186], [6.656, 10.363, 12.988], [1.162, 3.162, 7.262], [6.44, 9.789, 7.144], [9.222, 5.438, 12.415], [1.307, 7.172, 10.0], [9.124, 10.387, 11.073], [8.837, 1.728, 7.406], [5.156, 6.067, 6.066], [8.263, 9.516, 8.962], [6.666, 4.734, 7.806], [5.213, 7.354, 9.264], [0.333, 5.314, 12.389], [4.788, 8.552, 5.52], [5.336, 2.019, 12.231], [4.912, 6.058, 10.229], [4.737, 2.256, 7.286], [6.584, 0.562, 10.473], [1.644, 3.34, 8.818], [6.424, 5.077, 6.212], [5.715, 0.462, 11.876], [9.156, 10.378, 14.392], [3.36, 4.137, 16.952], [0.654, 3.733, 12.571], [8.926, 6.031, 8.077], [8.643, 1.626, 9.014], [3.774, 10.405, 6.792], [4.134, 3.066, 12.063], [8.033, 6.234, 11.663], [4.245, 7.67, 8.023], [7.83, 5.786, 5.711], [5.161, 8.625, 10.23], [1.404, 4.589, 6.575], [0.891, 6.219, 13.637], [9.686, 8.869, 11.294], [8.938, 6.659, 6.566], [8.978, 0.225, 6.794], [0.849, 1.089, 13.454], [2.813, 1.052, 8.873], [1.025, 5.96, 11.073], [2.339, 2.285, 9.816], [1.344, 1.767, 10.978], [5.043, 6.032, 11.885], [6.584, 6.161, 12.381], [8.029, 9.513, 7.352], [2.628, 1.792, 16.052], [10.144, 1.772, 21.796], [4.897, 9.605, 20.695], [1.398, 8.166, 22.22], [6.645, 1.77, 21.797], [1.332, 3.306, 16.889], [10.144, 7.021, 21.795], [5.581, 7.615, 15.126], [3.146, 8.488, 20.403], [8.394, 9.608, 20.699], [3.146, 7.018, 21.792], [4.9, 1.91, 17.912], [1.392, 5.725, 22.162], [1.396, 4.354, 20.694], [10.073, 5.886, 18.092], [8.39, 5.728, 22.169], [3.158, 0.847, 18.128], [1.405, 9.866, 18.512], [8.396, 2.92, 22.222], [0.456, 6.735, 15.753], [6.646, 3.24, 20.407], [1.464, 1.909, 18.389], [8.397, 8.169, 22.223], [4.895, 8.166, 22.221], [8.394, 4.358, 20.697], [2.93, 2.445, 13.025], [7.209, 10.151, 14.895], [6.644, 0.566, 18.035], [8.351, 9.846, 18.635], [3.146, 3.238, 20.402], [4.893, 2.917, 22.221], [4.752, 8.59, 16.741], [8.391, 0.478, 22.171], [10.134, 0.519, 20.212], [3.022, 9.845, 16.643], [8.382, 4.579, 18.575], [1.398, 2.916, 22.22], [3.141, 0.514, 20.21], [3.213, 5.828, 18.029], [8.331, 1.825, 18.47], [4.944, 4.637, 18.65], [6.696, 5.703, 17.958], [4.199, 10.123, 11.9], [4.902, 10.324, 15.082], [1.349, 9.595, 14.816], [1.396, 9.604, 20.694], [10.144, 8.492, 20.407], [6.641, 0.517, 20.211], [1.392, 0.475, 22.164], [4.895, 4.355, 20.694], [3.142, 5.764, 20.21], [6.487, 3.897, 16.92], [1.458, 4.791, 15.221], [6.646, 7.018, 21.796], [6.64, 5.767, 20.209], [1.345, 8.516, 16.884], [3.081, 7.328, 16.579], [5.134, 7.033, 17.963], [4.896, 0.475, 22.167], [7.711, 8.022, 14.681], [6.646, 8.491, 20.408], [4.853, 9.878, 18.478], [10.133, 5.768, 20.21], [8.37, 3.052, 16.964], [10.122, 0.555, 18.094], [10.145, 3.242, 20.407], [3.146, 1.769, 21.794], [3.045, 0.38, 14.861], [4.895, 5.724, 22.166], [6.81, 9.328, 16.801], [1.203, 7.11, 18.278], [9.972, 4.363, 16.721], [0.936, 5.885, 14.94], [1.375, 4.62, 18.497], [7.314, 1.296, 16.148], [4.914, 3.497, 17.478], [6.834, 7.262, 15.221], [8.542, 8.674, 17.572], [8.471, 7.137, 17.948], [9.934, 9.272, 16.93], [7.122, 6.217, 15.879], [10.174, 1.879, 16.569]]}, "run_times": ["melt and quench of 2 cells with the learned potential PET-MAD, 64 runs (154 atoms): 2,190 to 4,213 s each on 4 vCPUs (AMD EPYC, Intel Xeon).", "r²SCAN relaxation, 121 runs (154 atoms): 111 to 4,008 s each on 16 vCPUs (AMD EPYC, Intel Xeon).", "HSE06 single point, 4 runs (154 atoms): 328 to 388 s each on 16 vCPUs (AMD EPYC)."]}